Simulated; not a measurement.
{"formula": "Sr8In2Ga", "space_group": "C2/m", "property": "plasma frequency and Fermi velocity", "method": {"name": "r²SCAN", "program": "The DFT code and BoltzTraP2 26.3.1", "known_error": "In our tests on 28 metals, its plasma frequencies missed the measured ones by 13% in the median and were mostly too high, most of all in the magnets Fe and FeSn, at 1.7 and 2.6 times the measured."}, "notes": ["BoltzTraP2 interpolated the bands from 403 irreducible k-points. The sums over the Fermi surface are at 300 K, without spin–orbit coupling. The plasma frequency is Drude's, unscreened. All electrons are taken to have one mean free path λ, which isn't calculated. Correlations that make electrons heavier are left out.", "These are the figures of the magnetic order that is given, and can change much with that order."], "caution": "The crystal's structure or ground state is in some doubt; see the notes after the results.", "values": {"plasma_frequency_eV": 1.28, "rms_fermi_velocity_1e5_m_per_s": 3.11, "resistivity_times_mean_free_path_1e-16_ohm_m2": 101, "lowest_plasma_frequency_eV": 0.89, "highest_plasma_frequency_eV": 1.58, "resistivity_times_mean_free_path_along_best_axis_1e-16_ohm_m2": 69.2, "resistivity_times_mean_free_path_along_worst_axis_1e-16_ohm_m2": 199, "spin_polarisation_of_current_percent": 97}, "structure": {"cell": {"a": 20.335, "b": 5.795, "c": 7.976, "beta": 109.42}, "sites": [["Sr", "4i", 0.096, 0, 0.4343], ["Sr", "4i", 0.1618, 0, 0.9564], ["Sr", "4i", 0.2938, 0, 0.6968], ["Sr", "4i", 0.4734, 0, 0.2065], ["In", "4i", 0.3198, 0, 0.3004], ["Ga", "2a", 0, 0, 0]], "relaxed_in": "r²SCAN", "starting_structure": "a calculated one from the Alexandria database"}, "ground_state": {"method": "r²SCAN", "program": "dft", "energy_above_hull_meV_per_atom": 4, "magnetic_order": "ferromagnetic", "kind_of_order_is_decided_in_this_method": false}, "notes_on_the_results": {"notes": ["The plasma frequency is 1.58 eV at 8° from c, 1.28 along b and 0.89 at 8° from the normal to the bc plane, with a root mean square of 1.28.", "The resistivity times λ is 69.2 × 10⁻¹⁶ Ω m² at 5° from c, 97.6 along b and 199 at 5° from the normal to the bc plane, with a harmonic mean of 101.", "The mean plasma frequency is 1.27 eV for the majority spin and 0.15 eV for the minority spin, which add in squares. In these sums the two spins have 0.26 and 0.01 states per eV and atom, with root-mean-square velocities of 3.13 and 2.30 × 10⁵ m/s. With one relaxation time, the current's spin polarisation is 97%, in favour of the majority spin.", "The remaining notes are on the crystal's structure and ground state.", "The magnetic order is undecided, since the lowest states are too close to rank with confidence. DFT often gives a metal weak moments that the real one lacks, so this one's may not be real."]}, "run_times": {"this_property": ["r²SCAN single point with band energies, 5 runs (11 atoms, 200 k-points, spin-polarised): from 52 s (bands at 152 k-points) to 87 s (bands at 320 k-points) on 16 vCPUs (AMD EPYC), summing to 5.6 min.", "BoltzTraP2, band interpolation and Boltzmann transport, 3 runs (11 atoms): from 4 s (12 bands, 58 irreducible k-points) to 5 s (15 bands, 403 irreducible k-points) on 4 vCPUs (AMD EPYC), summing to 13 s.", "Together these used 90 vCPU-minutes."]}}